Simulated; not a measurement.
{"formula": "Co2Ni5Pt2", "space_group": "C2/m", "property": "plasma frequency and Fermi velocity", "method": {"name": "r²SCAN", "program": "The DFT code and BoltzTraP2 26.3.1", "known_error": "In our tests on 28 metals, its plasma frequencies missed the measured ones by 13% in the median and were mostly too high, most of all in the magnets Fe and FeSn, at 1.7 and 2.6 times the measured."}, "notes": ["BoltzTraP2 interpolated the bands from 4361 irreducible k-points. The sums over the Fermi surface are at 300 K, without spin–orbit coupling. The plasma frequency is Drude's, unscreened. All electrons are taken to have one mean free path λ, which isn't calculated. Correlations that make electrons heavier are left out.", "These are the figures of the magnetic order that is given, and can change much with that order.", "The remaining notes are on the crystal's structure and ground state.", "r²SCAN puts the magnetic metals Cr, Fe and Co too low in energy beside many of their compounds, so one that has been made can seem unstable, most of all where that element is among its competing phases.", "r²SCAN can give a metal moments that are too large, or that the real one lacks, and can choose the wrong order."], "values": {"plasma_frequency_eV": 5.37, "rms_fermi_velocity_1e5_m_per_s": 3.69, "resistivity_times_mean_free_path_1e-16_ohm_m2": 8.82, "lowest_plasma_frequency_eV": 5.16, "highest_plasma_frequency_eV": 5.74, "resistivity_times_mean_free_path_along_best_axis_1e-16_ohm_m2": 7.69, "resistivity_times_mean_free_path_along_worst_axis_1e-16_ohm_m2": 9.95, "spin_polarisation_of_current_percent": 52}, "structure": {"cell": {"a": 10.781, "b": 3.634, "c": 5.721, "beta": 108.23}, "sites": [["Co", "4i", 0.4412, 0, 0.6697], ["Ni", "2a", 0, 0, 0], ["Ni", "4i", 0.2172, 0, 0.3287], ["Ni", "4i", 0.3376, 0, 0.9912], ["Pt", "4i", 0.1146, 0, 0.6749]], "relaxed_in": "r²SCAN", "starting_structure": "a calculated one from the Alexandria database"}, "ground_state": {"method": "r²SCAN", "program": "dft", "energy_above_hull_meV_per_atom": 33, "magnetic_order": "ferromagnetic"}, "notes_on_the_results": {"notes": ["The plasma frequency is 5.74 eV at 15° from the normal to the bc plane, 5.20 along b and 5.16 at 15° from c, with a root mean square of 5.37.", "The resistivity times λ is 7.69 × 10⁻¹⁶ Ω m² at 15° from the normal to the bc plane, 9.13 at 15° from c and 9.95 along b, with a harmonic mean of 8.82.", "The mean plasma frequency is 4.68 eV for the majority spin and 2.64 eV for the minority spin, which add in squares. In these sums the two spins have 0.13 and 0.83 states per eV and atom, with root-mean-square velocities of 8.63 and 1.95 × 10⁵ m/s. With one relaxation time, the current's spin polarisation is 52%, in favour of the majority spin."]}, "run_times": {"this_property": ["r²SCAN single point with band energies, 21 runs (9 atoms, 972 k-points, spin-polarised): from 35 s (bands at 397 k-points) to 1.8 min (bands at 279 k-points) on 16 vCPUs, summing to 16 min.", "BoltzTraP2, band interpolation and Boltzmann transport, 3 runs (9 atoms): from 37 s (18 bands, 1,513 irreducible k-points) to 44 s (18 bands, 558 irreducible k-points) on 4 vCPUs (AMD EPYC), summing to 2.0 min.", "BoltzTraP2, band interpolation and Boltzmann transport (9 atoms, 18 bands, 4,361 irreducible k-points): 91 s on 32 vCPUs (AMD EPYC).", "Together these used 5.3 vCPU-hours."]}}